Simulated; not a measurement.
{"series": "The electrons' wind on dissolved Pt in conductors for wiring", "what_changes": "the conductor, and the jump where it has several", "about": "These values are gathered from the members' own records, and the series may have further members that aren't given here. A pair of members is compared in the methods that have both. The methods disagree on it if two put it in opposite orders, each by more than any stated margin, and it's otherwise too close to tell if one is within that margin. Signs are counted likewise. A percentage is null where the mean size is within the margin. Agreement between methods doesn't show that they're right.", "quantities": [{"quantity": "the wind's coefficient K, in µΩ·cm, for a current along the jump", "methods_and_checks": ["By our own script, with one relaxation time, on Hamiltonians from plane-wave PAW DFT, for a named jump into a vacancy in the bulk. K is the current's work over the whole jump, divided by the jump's length, the charge e and the current density. It's negative where the atom is pushed along the electrons' flow, towards the anode, and K over the metal's resistivity is the wind's part of this jump's effective charge Z*. The field's direct force isn't in it. An element's measured Z* combines all the jumps that carry it through the crystal, and a solute's also has the flow of vacancies around it. This method missed its lab check. Against 14 firmly measured effective charges times resistivities, nearly all in noble or simple metals, the main method had the wrong sign in 1 (sodium, whose cold cell distorted), and erred by a factor of 1.7 on average, with a wrong sign counted as tenfold. Against 14 less certain ones it had the wrong sign in 4, and the factor was 3.3. In transition metals its sign was wrong in 3 of 4. Most measurements include the direct force, and laboratories differ severalfold. We found none for Ru, Mo, Rh, Ir, W or a compound."], "members": [{"member": "Pt's jump of 2.53 Å along [0 0.5 0.5] in Cu", "r²SCAN": -216.0, "PBEsol": -217.0, "RPBE": -214.0, "LAK": -220.0}, {"member": "Pt's jump of 2.64 Å along [0.33 0.67 0.5] in Ru", "note": "With its copies this jump leads through the whole crystal. For a current along c, r²SCAN gives 13. For a current across c, r²SCAN gives 49. K's real sign may be the opposite, since this method often had the wrong sign against the few, uncertain measurements in transition metals.", "r²SCAN": 25.0, "PBEsol": 26.0, "RPBE": 28.0, "LAK": 29.0}, {"member": "Pt's jump of 2.69 Å along [0 0.5 0.5] in Rh", "note": "K's real sign may be the opposite, since this method often had the wrong sign against the few, uncertain measurements in transition metals.", "r²SCAN": -19.0, "PBEsol": -17.0, "RPBE": -17.0, "LAK": -22.0}, {"member": "Pt's jump of 2.70 Å along [1 1 0] in Ru", "note": "With its copies this jump leads only within layers. K's real sign may be the opposite, since this method often had the wrong sign against the few, uncertain measurements in transition metals.", "r²SCAN": -29.0, "PBEsol": -25.0, "RPBE": -25.0, "LAK": -31.0}, {"member": "Pt's jump of 2.72 Å along [0 0.5 0.5] in Ir", "note": "K's real sign may be the opposite, since this method often had the wrong sign against the few, uncertain measurements in transition metals.", "r²SCAN": -2.0, "PBEsol": -1.0, "RPBE": -1.0, "LAK": 0.0}, {"member": "Pt's jump of 2.73 Å along [0.5 0.5 0.5] in Mo", "note": "K's real sign may be the opposite, since this method often had the wrong sign against the few, uncertain measurements in transition metals.", "r²SCAN": -183.0, "PBEsol": -165.0, "RPBE": -174.0, "LAK": -213.0}, {"member": "Pt's jump of 2.74 Å along [0.5 0.5 0.5] in W", "note": "K's real sign may be the opposite, since this method often had the wrong sign against the few, uncertain measurements in transition metals.", "r²SCAN": -335.0, "PBEsol": -256.0, "RPBE": -301.0, "LAK": -479.0}, {"member": "Pt's jump of 2.83 Å along [0 0.5 0.5] in Al", "note": "The path bends 0.6 Å off the straight line.", "r²SCAN": -373.0, "PBEsol": -386.0, "RPBE": -379.0, "LAK": -375.0}, {"member": "Pt's jump of 2.86 Å along [0.5 0.5 0.5] in Nb", "note": "K's real sign may be the opposite, since this method often had the wrong sign against the few, uncertain measurements in transition metals.", "r²SCAN": 57.0, "PBEsol": 48.0, "RPBE": 55.0, "LAK": 70.0}, {"member": "Pt's jump of 2.58 Å along [0.5 0.5 0.5] in V"}, {"member": "Pt's jump of 2.77 Å along [0 0.5 0.5] in Pd"}, {"member": "Pt's jump of 2.90 Å along [0 0.5 0.5] in Ag", "r²SCAN": -230.0, "PBEsol": -221.0, "RPBE": -241.0, "LAK": -243.0}, {"member": "Pt's jump of 2.92 Å along [0 0.5 0.5] in Au", "r²SCAN": -141.0, "PBEsol": -138.0, "RPBE": -149.0, "LAK": -151.0}]}]}